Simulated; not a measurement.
{"formula": "NbS2", "space_group": "R-3m", "property": "optical response and colour of a metal", "method": {"name": "r²SCAN+rVV10", "program": "dft", "known_error": "In our tests on 21 metals, its reflectance near 633 nm missed the measured one by 4 percentage points in the median, but by 19 to 28 in copper, TiN and AuAl₂, and in an earlier test by 38 in VN."}, "notes": ["The spectrum is that of independent particles, without local fields or spin–orbit coupling. The free electrons' damping isn't calculated, but taken as 0.1 eV. The transitions between bands are smeared by 0.1 eV, and their lifetimes, which would smooth peaks and dips, are left out.", "Local fields would change ε most for light polarised perpendicular to its layers.", "The lowest plasmon is taken as the first energy at which ε₁ rises through zero with an ε₂ under 2, or under 5 if that zero is sharp. The strongest peak of energy loss can lie far higher. Over 8 eV ε₁ often grazes zero, so the plasmon can be many eV wide, and another zero could have counted. Its energy hasn't been tested against measurement.", "The remaining notes are on the crystal's structure and ground state.", "A crystal with this formula and space group has been made, but this one began from another, predicted structure, and needn't have the same arrangement of atoms."], "caution": "The crystal's structure or ground state is in some doubt; see the notes after the results.", "structure": {"cell": {"a": 3.374, "c": 36.021}, "sites": [["Nb", "6c", 0, 0, 0.0822], ["S", "6c", 0, 0, 0.2087], ["S", "6c", 0, 0, 0.3731]], "relaxed_in": "r²SCAN+rVV10", "starting_structure": "a calculated one from the Alexandria database"}, "values": {"unscreened_plasma_energy_of_free_electrons_eV": 4.36, "least_unscreened_plasma_energy_over_polarisations_eV": 1.36, "polarisation_of_plasmon_and_onset": "across c", "lowest_plasmon_eV": 21.32, "interband_onset_eV": null, "reflectance_percent": {"450 nm": 20, "550 nm": 36, "633 nm": 44, "650 nm": 46}, "permittivity_at_633_nm": {"ε1": -0.71, "ε2": 6.1}, "dip_in_reflectance": {"wavelength_nm": 420, "reflectance_percent": 18}, "interband_ε2": {"0.5 eV": 1.0, "0.75 eV": 4.9, "1 eV": 11, "1.25 eV": 11, "1.5 eV": 10, "2 eV": 5.5, "3 eV": 2.6, "5 eV": 11}, "plasmonic_quality_−ε1/ε2_at_633_nm": 0.12, "colour_CIELAB": {"L*": 66, "a*": 4, "b*": 24, "C*": 24}, "sunlight_absorbed_by_an_opaque_piece_percent": 57, "daylight_through_a_10_nm_film_percent": 57, "width_of_hyperbolic_range_eV": 0.26, "absorption_of_a_small_sphere_in_water_um2_per_um3": {"400 to 700 nm": 22, "700 to 1350 nm": 7.5}, "mean_interband_ε2_from_800_to_2500_nm": 8.3}, "ground_state": {"method": "r²SCAN+rVV10", "program": "dft", "energy_above_hull_meV_per_atom": 46, "magnetic_order": "none"}, "notes_on_the_results": {"notes": ["A reflectance is a flat surface's at normal incidence, and the colour is that of its mirror reflection in daylight. They and ε are means over polarisations. The film is free-standing, and the sunlight is AM1.5G. The sphere is far smaller than the wavelength, and a value for a range is a mean over photon energy. The dip is the lowest clear local minimum from 390 to 750 nm, and its place is only rough.", "The crystal is so anisotropic that the film is calculated from the whole tensor of ε, and not from its mean. The film's value is the daylight that passes through flat grains which are much wider than the wavelength, averaged over all their orientations, for unpolarised light that falls face on. A single crystal 10 nm thick would pass 53 to 62%, depending on its orientation. A film whose grains are far smaller than its thickness would pass 58%, by Bruggeman's effective medium. We haven't tested either model of the grains against a measured film, and grains of a size between them can give a value outside both.", "The free electrons' plasma energy is 4.36 eV (5.3 across c and 1.4 along c). The plasmon is given for light polarised across c, where the crystal conducts best. That polarisation's ε₁ first rises through zero at 2.47 eV, but with an ε₂ of 3.8 that is too damped to count as a plasmon. With such a loss a zero counts only if its width is under a fifth of its energy, and this one's width is 0.88 eV. The lowest zero that is sharp, or has little loss, is the plasmon at 21.32 eV. By axis, the lowest plasmons are: none under 8 eV (a zero at 2.47 eV is too damped) across c and 0.54 eV along c.", "Up to 8 eV, the mean ε₂ of the transitions between bands has local peaks of 11 at 1.2 eV and 12 at 5.7 eV. For light polarised across c, the ε₂ of the transitions between bands is already over 1 at 0.3 eV, the lowest energy that is looked at, so no onset is given. A clear window, in which it stays under 1 just above the plasmon, is looked for only where the plasmon lies under 5 eV.", "At 633 nm, by axis, ε is −4.6 + 7.3i across c and 7.1 + 3.6i along c. Depending on the polarisation, it reflects 55% across c and 24% along c, a contrast of 30 points by the unrounded values.", "Between 0.5 and 5 eV, a small sphere of it in water absorbs with its most prominent peak at 2.28 eV, where its cross-section for each volume is 33 μm² per μm³ and ε is −1.7 + 4.5i for the polarisation that absorbs most. The sphere's plasmon needs ε₁ near −3.5 and a small ε₂.", "From 0.58 eV to 0.84 eV the crystal is hyperbolic: ε₁ is negative for one polarisation and positive for another, and in both larger in size than ε₂. The loss matters least at 0.64 eV, where ε is −45 + 13i across c and 3.4 + 0.94i along c. Its lower end is set by the positive ε₁, and just beyond it ε is 1.1 + 1.2i along c. Its upper end is set by the negative ε₁, and just beyond it ε is −16 + 16i across c.", "The remaining notes are on the crystal's structure and ground state.", "The crystal lies 46 meV per atom above another structure of this formula, one from the Materials Project in space group P6_3/mmc."]}, "run_times": {"this_property": ["r²SCAN+rVV10 single point with independent-particle optics (6 atoms, 675 k-points, 73 bands, k·p interpolation between the k-points): 57 s on 4 vCPUs (Intel Xeon)."]}}